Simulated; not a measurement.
{"formula": "Sr3Ru2O9", "space_group": "P-1", "property": "surface energy and band edges", "of": {"face": "(1 1 0)", "termination": "O, with Sr2O4 at 0.18 Å, O at 0.37 Å and 2 O at 0.51 Å beneath it as cut"}, "method": {"name": "r²SCAN on a slab, with HSE06 for the band edges that are marked so", "program": "dft", "known_error": "Magnets with a gap are untested, and on ten faces of other crystals ionisation energies were on average 0.8 eV too low in r²SCAN and 0.4 eV off in HSE06, and up to 1.7 and 1.1 too low."}, "notes": ["The slab was started in the crystal's magnetic order, and no other was tried at the face.", "The band edges given are the crystal's own.", "The surface stress is rough: in our test on one face of a metal, it went from 0.8 to 1.9 N/m with the mesh and the thickness.", "The moments are sizes, for each element's outermost atoms, however deep those lie. Each is within a sphere whose radius is about 0.4 of its atom's shortest bond, so a change in that bond at the face changes the value by that alone.", "The cut breaks 15.8 Sr–O (2.52 to 3.14 Å) and 8.6 Ru–O (1.94 to 2.09 Å) bonds per nm², for the two new faces together.", "The slab's atoms weren't shaken in DFT, so any distortion that orders the orbitals at the face may have been missed. In our tests with a U on six faces whose ions have a choice of orbitals, shaking lowered two surface energies, by 12 and 23%.", "The slab is bare and stoichiometric. A learned potential (PET-OMat) chose its cut and starting positions, from which r²SCAN relaxed it, with its middle held. A reconstruction may have been missed.", "The remaining notes are on the crystal's structure and ground state.", "r²SCAN can choose the wrong magnetic order, or give one to a crystal that really has none."], "caution": "Some of these results are doubtful; see the notes after them.", "structure": {"cell": {"a": 6.968, "b": 8.129, "c": 14.151, "alpha": 80.18, "beta": 85.46, "gamma": 81.07}, "sites": [["Sr", "2i", 0.0987, 0.2679, 0.1967], ["Sr", "2i", 0.1106, 0.2461, 0.6912], ["Sr", "2i", 0.2526, 0.0171, 0.4409], ["Sr", "2i", 0.2593, 0.0337, 0.9435], ["Sr", "2i", 0.3869, 0.5115, 0.3785], ["Sr", "2i", 0.394, 0.5069, 0.8783], ["Ru", "2i", 0.1404, 0.6523, 0.5819], ["Ru", "2i", 0.1435, 0.658, 0.077], ["Ru", "2i", 0.3447, 0.8404, 0.1852], ["Ru", "2i", 0.3467, 0.8442, 0.6829], ["O", "2i", 0.0293, 0.7489, 0.4734], ["O", "2i", 0.039, 0.7675, 0.968], ["O", "2i", 0.0398, 0.4493, 0.3418], ["O", "2i", 0.0623, 0.8574, 0.1417], ["O", "2i", 0.0635, 0.8711, 0.6399], ["O", "2i", 0.0693, 0.4395, 0.8701], ["O", "2i", 0.2629, 0.8475, 0.3087], ["O", "2i", 0.2678, 0.883, 0.8003], ["O", "2i", 0.2752, 0.4487, 0.5518], ["O", "2i", 0.2829, 0.4582, 0.0574], ["O", "2i", 0.2902, 0.6059, 0.2041], ["O", "2i", 0.2978, 0.6114, 0.7087], ["O", "2i", 0.3571, 0.0477, 0.1194], ["O", "2i", 0.3768, 0.0406, 0.6058], ["O", "2i", 0.3807, 0.751, 0.5502], ["O", "2i", 0.3879, 0.223, 0.3004], ["O", "2i", 0.3933, 0.7693, 0.0487], ["O", "2i", 0.3954, 0.2254, 0.7927]], "relaxed_in": "r²SCAN", "starting_structure": "a calculated one from the Alexandria database", "slab": {"atoms": 168, "thickness_A": 16.8, "surface_cell": {"a": 9.85, "b": 14.15, "gamma": 85.1}}}, "values": {"surface_energy_J_per_m2": 0.6, "ionisation_energy_eV": 5.16, "electron_affinity_eV": 4.78, "ionisation_energy_hse06_eV": 6.01, "electron_affinity_hse06_eV": 4.31, "work_function_eV": 4.91, "gap_at_face_eV": 0.0, "tensile_surface_stress_averaged_over_directions_N_per_m": 0.1, "outer_atoms_move_out_from_slab_middle_A": {"O": -0.48}, "moment_within_spheres_of_topmost_atoms_μB": {"Ru": 0.7}, "their_moment_within_spheres_in_the_crystal_μB": {"Ru": 0.86}}, "ground_state": {"method": "r²SCAN", "program": "dft", "energy_above_hull_meV_per_atom": 19, "magnetic_order": "ferrimagnetic"}, "notes_on_the_results": {"notes": ["Relaxing moves O atoms by up to 1.4 Å, so the values are of a face that has rearranged, and may no longer end as it was cut.", "The slab has next to no gap. That may be because its faces have states of their own, but also because its d or f electrons have filled other orbitals than in the crystal, so all its values are doubtful.", "HSE06 was run on a mesh that is coarse for a slab with no gap, so its band edges are less sure.", "The surface stress isn't converged with thickness: a thinner slab gives 0.4 N/m.", "Another cut of this face, which the learned potential puts about as low or lower, wasn't calculated to the end or failed a check.", "The remaining notes are on the crystal's structure and ground state.", "The crystal's relaxation began in space group R-3c with 28 atoms in the primitive cell, and didn't keep that symmetry.", "Its opposed Ru moments are equal, as in an antiferromagnet, and it counts as ferrimagnetic only because no symmetry relates their sites.", "Against the structure on which the magnetic orders were first compared, the lowest one's relaxation strains the crystal by up to 9.2% and shifts atoms by up to 0.59 Å.", "Without a U, the gap in r²SCAN of a compound with moments on an open d shell can be several times too narrow.", "The ground state leaves out spin–orbit coupling, which is strong on Ru, and can change or remove the moments, and with them the order and any gap."]}, "run_times": {"this_property": ["The learned potential PET-OMat, first guess at the structure, which DFT may not use (56 atoms): 29 s on 4 vCPUs (AMD EPYC).", "The learned potential PET-OMat, screening and relaxations of candidate slabs, 5 runs: from 9 s (at most 96 atoms) to 21 min (at most 200 atoms, 14 faces) on 16 vCPUs (AMD EPYC), summing to 30 min.", "r²SCAN relaxation in a fixed cell, 10 runs (spin-polarised, cell with vacuum): from 3.2 min (56 atoms, 12 k-points, 8 steps) to 26 min (168 atoms, 8 k-points, 10 steps) on 16 vCPUs (Intel Xeon), summing to 2.4 h.", "r²SCAN relaxation in a fixed cell (112 atoms, 30 k-points, spin-polarised, cell with vacuum, 10 steps): 20 min on 32 vCPUs (Intel Xeon).", "r²SCAN single point, 18 runs (spin-polarised): from 53 s (56 atoms, 36 k-points) to 29 min (168 atoms, 10 k-points, cell with vacuum) on 16 vCPUs, summing to 2.9 h.", "r²SCAN single point, 3 runs (spin-polarised, cell with vacuum): from 11 min (112 atoms, 56 k-points) to 29 min (168 atoms, 32 k-points) on 32 vCPUs (Intel Xeon), summing to 54 min.", "r²SCAN single point with band energies, 5 runs (spin-polarised): from 22 s (56 atoms, 12 k-points, bands at 1 k-point) to 25 min (168 atoms, 10 k-points, bands at 17 k-points, cell with vacuum) on 16 vCPUs (Intel Xeon), summing to 68 min.", "r²SCAN single point with band energies (112 atoms, 56 k-points, bands at 20 k-points, spin-polarised, cell with vacuum): 15 min on 32 vCPUs (Intel Xeon).", "HSE06 single point with band energies (56 atoms, 12 k-points, bands at 3 k-points, spin-polarised): 3.0 min on 32 vCPUs (AMD EPYC).", "HSE06 single point (112 atoms, 6 k-points, spin-polarised, cell with vacuum): 25 min on 32 vCPUs (Intel Xeon).", "Together these used 174 vCPU-hours.", "These runs were for 5 cuts of its faces together."]}}